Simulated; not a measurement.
{"formula": "Pr3SbO7", "space_group": "Cmcm", "property": "infrared spectrum", "method": {"name": "r²SCAN, from the harmonic vibrations at Γ and the Born charges", "program": "our DFT code", "known_error": "In our tests of r²SCAN on 200 measured infrared and Raman lines of 41 crystals, half of the frequencies were within 1.6% and nine in ten within 7%, soft ones worst, but no intensity was compared with a measurement; none of those tests used our PAW files with 4f in the core."}, "notes": ["By symmetry, the optical modes are 8Ag + 8B1g + 5B2g + 6B3g, seen in Raman spectra alone; 9B1u + 11B2u + 9B3u, seen in infrared spectra alone; and 7Au, seen in neither.", "Only a few kinds of bond are examined in naming a mode's motion, so it may also stretch others.", "The lines are at their harmonic, transverse frequencies, and a negative one is imaginary. Stability away from Γ wasn't calculated. Intensities are areas, averaged over directions and for a mole of the formula as it's written. A relative one has the largest as 100, and is null where symmetry forbids the line. Brackets give the direction of the field that is absorbed. Only the main shares of the kinetic energy are given.", "The values leave out spin–orbit coupling.", "The remaining notes are on the crystal's structure and ground state.", "Pr is calculated as trivalent, with its 4f electrons held in the core, so their moment and levels are left out. Its PAW file is pslibrary's, regenerated with an added f projector that was set by agreement with VASP.", "Pr's filled 4f level can really lie above the anions' bands, and narrow the gap greatly.", "The gap in r²SCAN is usually too narrow, unless a real 4f level lies inside it.", "The ground state's values with spin–orbit coupling are our DFT code's without it, plus the changes that VASP finds in r²SCAN, since our DFT code can't add it with our PAW files that hold 4f electrons in the core."], "caution": "Some of these results are doubtful; see the notes after them.", "values": {"infrared_active_lines": 29, "strongest_line_cm-1": null, "as_calculated_for_the_unstable_structure": {"strongest_line_cm-1": 257, "its_intensity_km_per_mol": 1736, "total_intensity_km_per_mol": 9547, "highest_polar_longitudinal_frequency_cm-1": 711, "lines": [{"frequency_cm-1": -25, "symmetry": "B2u (∥ b)", "relative_intensity": 16, "raman_active": false, "kinetic_energy": "Pr 78%"}, {"frequency_cm-1": -22, "symmetry": "B1u (∥ c)", "relative_intensity": 0, "raman_active": false, "kinetic_energy": "Pr 93%"}, {"frequency_cm-1": 82, "symmetry": "Au", "relative_intensity": null, "raman_active": false, "kinetic_energy": "Pr 88%"}, {"frequency_cm-1": 92, "symmetry": "B3u (∥ a)", "relative_intensity": 0, "raman_active": false, "kinetic_energy": "Pr 69%, Sb 20%"}, {"frequency_cm-1": 94, "symmetry": "Ag", "relative_intensity": null, "raman_active": true, "kinetic_energy": "Pr 96%"}, {"frequency_cm-1": 106, "symmetry": "B2g", "relative_intensity": null, "raman_active": true, "kinetic_energy": "O 73%, Pr 27%"}, {"frequency_cm-1": 107, "symmetry": "B1u (∥ c)", "relative_intensity": 0, "raman_active": false, "kinetic_energy": "Pr 81%"}, {"frequency_cm-1": 115, "symmetry": "Au", "relative_intensity": null, "raman_active": false, "kinetic_energy": "Pr 89%"}, {"frequency_cm-1": 122, "symmetry": "B1g", "relative_intensity": null, "raman_active": true, "kinetic_energy": "O 58%, Pr 42%"}, {"frequency_cm-1": 128, "symmetry": "B2u (∥ b)", "relative_intensity": 20, "raman_active": false, "kinetic_energy": "Pr 77%, O 21%"}, {"frequency_cm-1": 132, "symmetry": "B1u (∥ c)", "relative_intensity": 1, "raman_active": false, "kinetic_energy": "Sb 52%, O 41%"}, {"frequency_cm-1": 135, "symmetry": "B1g", "relative_intensity": null, "raman_active": true, "kinetic_energy": "Pr 67%, O 33%"}, {"frequency_cm-1": 136, "symmetry": "Ag", "relative_intensity": null, "raman_active": true, "kinetic_energy": "Pr 97%"}, {"frequency_cm-1": 141, "symmetry": "B2u (∥ b)", "relative_intensity": 5, "raman_active": false, "kinetic_energy": "Pr 61%, Sb 28%"}, {"frequency_cm-1": 151, "symmetry": "B1u (∥ c)", "relative_intensity": 6, "raman_active": false, "kinetic_energy": "Sb 54%, Pr 39%"}, {"frequency_cm-1": 171, "symmetry": "B3u (∥ a)", "relative_intensity": 36, "raman_active": false, "kinetic_energy": "Pr 56%, O 35%"}, {"frequency_cm-1": 172, "symmetry": "Au", "relative_intensity": null, "raman_active": false, "kinetic_energy": "O 47%, Sb 39%"}, {"frequency_cm-1": 174, "symmetry": "B2g", "relative_intensity": null, "raman_active": true, "kinetic_energy": "Pr 71%, O 29%"}, {"frequency_cm-1": 175, "symmetry": "B3g", "relative_intensity": null, "raman_active": true, "kinetic_energy": "Pr 94%"}, {"frequency_cm-1": 192, "symmetry": "B1g", "relative_intensity": null, "raman_active": true, "kinetic_energy": "Pr 79%, O 21%"}, {"frequency_cm-1": 195, "symmetry": "B2u (∥ b)", "relative_intensity": 0, "raman_active": false, "kinetic_energy": "Pr 94%"}, {"frequency_cm-1": 211, "symmetry": "B3u (∥ a)", "relative_intensity": 1, "raman_active": false, "kinetic_energy": "Pr 59%, O 31%"}, {"frequency_cm-1": 241, "symmetry": "B1g", "relative_intensity": null, "raman_active": true, "kinetic_energy": "O 100%"}, {"frequency_cm-1": 254, "symmetry": "Au", "relative_intensity": null, "raman_active": false, "kinetic_energy": "O 69%, Sb 26%"}, {"frequency_cm-1": 254, "symmetry": "B2u (∥ b)", "relative_intensity": 2, "raman_active": false, "kinetic_energy": "Sb 80%, O 15%"}, {"frequency_cm-1": 257, "symmetry": "B1u (∥ c)", "relative_intensity": 100, "raman_active": false, "kinetic_energy": "O 83%"}, {"frequency_cm-1": 261, "symmetry": "Ag", "relative_intensity": null, "raman_active": true, "kinetic_energy": "O 99%"}, {"frequency_cm-1": 288, "symmetry": "B3u (∥ a)", "relative_intensity": 0, "raman_active": false, "kinetic_energy": "O 75%, Pr 25%"}, {"frequency_cm-1": 290, "symmetry": "B2u (∥ b)", "relative_intensity": 12, "raman_active": false, "kinetic_energy": "O 80%"}, {"frequency_cm-1": 296, "symmetry": "B3u (∥ a)", "relative_intensity": 70, "raman_active": false, "kinetic_energy": "O 77%, Pr 21%"}, {"frequency_cm-1": 318, "symmetry": "B1u (∥ c)", "relative_intensity": 4, "raman_active": false, "kinetic_energy": "O 64%, Sb 34%"}, {"frequency_cm-1": 333, "symmetry": "B3g", "relative_intensity": null, "raman_active": true, "kinetic_energy": "O 97%"}, {"frequency_cm-1": 335, "symmetry": "Au", "relative_intensity": null, "raman_active": false, "kinetic_energy": "O 91%"}, {"frequency_cm-1": 336, "symmetry": "B2g", "relative_intensity": null, "raman_active": true, "kinetic_energy": "O 99%"}, {"frequency_cm-1": 337, "symmetry": "Au", "relative_intensity": null, "raman_active": false, "kinetic_energy": "O 88%"}, {"frequency_cm-1": 348, "symmetry": "B1g", "relative_intensity": null, "raman_active": true, "kinetic_energy": "O 89%"}, {"frequency_cm-1": 356, "symmetry": "B3u (∥ a)", "relative_intensity": 11, "raman_active": false, "kinetic_energy": "O 67%, Sb 29%"}, {"frequency_cm-1": 360, "symmetry": "B1u (∥ c)", "relative_intensity": 54, "raman_active": false, "kinetic_energy": "O 86%"}, {"frequency_cm-1": 371, "symmetry": "B3u (∥ a)", "relative_intensity": 26, "raman_active": false, "kinetic_energy": "O 97%"}, {"frequency_cm-1": 372, "symmetry": "Ag", "relative_intensity": null, "raman_active": true, "kinetic_energy": "O 100%"}, {"frequency_cm-1": 374, "symmetry": "B2g", "relative_intensity": null, "raman_active": true, "kinetic_energy": "O 100%"}, {"frequency_cm-1": 382, "symmetry": "B2u (∥ b)", "relative_intensity": 83, "raman_active": false, "kinetic_energy": "O 72%, Sb 22%"}, {"frequency_cm-1": 382, "symmetry": "B3g", "relative_intensity": null, "raman_active": true, "kinetic_energy": "O 99%"}, {"frequency_cm-1": 399, "symmetry": "Ag", "relative_intensity": null, "raman_active": true, "kinetic_energy": "O 95%"}, {"frequency_cm-1": 416, "symmetry": "B1g", "relative_intensity": null, "raman_active": true, "kinetic_energy": "O 100%"}, {"frequency_cm-1": 441, "symmetry": "B2u (∥ b)", "relative_intensity": 0, "raman_active": false, "kinetic_energy": "O 89%"}, {"frequency_cm-1": 446, "symmetry": "B3g", "relative_intensity": null, "raman_active": true, "kinetic_energy": "O 99%"}, {"frequency_cm-1": 451, "symmetry": "B2u (∥ b)", "relative_intensity": 7, "raman_active": false, "kinetic_energy": "O 94%"}, {"frequency_cm-1": 459, "symmetry": "Ag", "relative_intensity": null, "raman_active": true, "kinetic_energy": "O 99%"}, {"frequency_cm-1": 486, "symmetry": "B1g", "relative_intensity": null, "raman_active": true, "kinetic_energy": "O 100%"}, {"frequency_cm-1": 505, "symmetry": "B2u (∥ b)", "relative_intensity": 3, "raman_active": false, "kinetic_energy": "O 91%"}, {"frequency_cm-1": 514, "symmetry": "B3u (∥ a)", "relative_intensity": 6, "raman_active": false, "kinetic_energy": "O 96%"}, {"frequency_cm-1": 528, "symmetry": "Ag", "relative_intensity": null, "raman_active": true, "kinetic_energy": "O 100%"}, {"frequency_cm-1": 549, "symmetry": "B2g", "relative_intensity": null, "raman_active": true, "kinetic_energy": "O 100%", "motion": "stretches Sb–O"}, {"frequency_cm-1": 570, "symmetry": "Au", "relative_intensity": null, "raman_active": false, "kinetic_energy": "O 90%", "motion": "stretches Sb–O"}, {"frequency_cm-1": 572, "symmetry": "B3g", "relative_intensity": null, "raman_active": true, "kinetic_energy": "O 100%", "motion": "stretches Sb–O"}, {"frequency_cm-1": 575, "symmetry": "B1u (∥ c)", "relative_intensity": 8, "raman_active": false, "kinetic_energy": "O 91%", "motion": "stretches Sb–O"}, {"frequency_cm-1": 592, "symmetry": "B3u (∥ a)", "relative_intensity": 36, "raman_active": false, "kinetic_energy": "O 94%", "motion": "stretches Sb–O"}, {"frequency_cm-1": 603, "symmetry": "B2u (∥ b)", "relative_intensity": 27, "raman_active": false, "kinetic_energy": "O 92%", "motion": "stretches Sb–O"}, {"frequency_cm-1": 621, "symmetry": "B1g", "relative_intensity": null, "raman_active": true, "kinetic_energy": "O 100%", "motion": "stretches Sb–O"}, {"frequency_cm-1": 667, "symmetry": "Ag", "relative_intensity": null, "raman_active": true, "kinetic_energy": "O 100%", "motion": "stretches Sb–O"}, {"frequency_cm-1": 676, "symmetry": "B1u (∥ c)", "relative_intensity": 16, "raman_active": false, "kinetic_energy": "O 96%", "motion": "stretches Sb–O"}, {"frequency_cm-1": 741, "symmetry": "B3g", "relative_intensity": null, "raman_active": true, "kinetic_energy": "O 100%", "motion": "stretches Sb–O"}]}}, "structure": {"cell": {"a": 11.05, "b": 7.595, "c": 7.716}, "sites": [["Pr", "4a", 0, 0, 0], ["Pr", "8g", 0.226, 0.2959, 0.25], ["Sb", "4b", 0, 0.5, 0], ["O", "4c", 0, 0.4221, 0.25], ["O", "8g", 0.1314, 0.0219, 0.25], ["O", "16h", 0.125, 0.3158, 0.5346]], "relaxed_in": "r²SCAN", "starting_structure": "a calculated one from the Materials Project"}, "ground_state": {"method": "r²SCAN", "program": "our DFT code", "energy_above_hull_meV_per_atom": 0, "magnetic_order_without_4f_moments": "none"}, "notes_on_the_results": {"notes": ["The second strongest line, at 382 cm⁻¹, is 83% as strong as the strongest, so a small error could make them change places. No line or strength counts as a value, since the structure is unstable.", "The Born charges, as means over directions and each element's atoms, are 4.09 for Pr, 4.84 for Sb and −2.44 for O. A line's dipole needn't follow from the mean Born charges, since their principal values run from −3.32 to −1.60 for O.", "An imaginary frequency means that in r²SCAN the crystal would distort along that vibration. Moving the atoms along the vibration at 25i cm⁻¹ would lower the space group to Amm2."]}, "run_times": {"this_property": ["Our DFT code, r²SCAN DFPT Γ-point phonons, permittivity and Born charges with their ground state (22 atoms, 36 k-points, 192-point k-mesh for the field's response in a reduced basis): 12 min on 16 vCPUs (Intel Xeon)."]}}